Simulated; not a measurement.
{"series": "Permittivity and gap: perovskite SrTiO₃ with n times 2 interstitial H and 1 Sr vacancy, in the lowest arrangement found, stress-free", "what_changes": "the share", "about": "These values are gathered from the members' own records, and the series may have further members that aren't given here. A pair of members is compared in the methods that have both. The methods disagree on it if two put it in opposite orders, each by more than any stated margin, and it's otherwise too close to tell if one is within that margin. Signs are counted likewise. A percentage is null where the mean size is within the margin. Agreement between methods doesn't show that they're right.", "quantities": [{"quantity": "1000 over the mean static permittivity", "methods_and_checks": [{"for": ["n = 0"], "about": "DFT in VASP at 0 K, in small ordered cells, from structures that the learned potential PET-MAD proposed. Each functional has its own relaxations. A ferroelectric cell's permittivity is that of one frozen domain. So a dopant or strain that makes it more polar can lower it here, and yet raise it at room temperature, by bringing the Curie point nearer. No such permittivity has a check against measurements. Of the checks against measurements that bear on such cells, r²SCAN+rVV10 passed 2 and missed 2, as the members' records say. Undoped SrTiO₃ is slightly ferroelectric here in r²SCAN+rVV10 and PBEsol, but not in the LDA, so a change that undoes this can raise its permittivity. The real crystal isn't polar even when cold, because of its ions' quantum motion, which is left out here."}, {"for": ["n = 1 in 8 formula units, Sr₇Ti₈H₂O₂₄", "n = 1 in 4 formula units, Sr₃Ti₄H₂O₁₂"], "about": "DFT in VASP at 0 K, in small ordered cells, from structures that the learned potential PET-MAD proposed. Each functional has its own relaxations. A ferroelectric cell's permittivity is that of one frozen domain. So a dopant or strain that makes it more polar can lower it here, and yet raise it at room temperature, by bringing the Curie point nearer. No such permittivity has a check against measurements. Of the checks against measurements that bear on such cells, r²SCAN+rVV10 passed 2 and missed 3, as the members' records say. It missed the check of changes with doping and alloying. A doped cell is one arrangement in one shape of cell, either of which can decide the sign of a change. Undoped SrTiO₃ is slightly ferroelectric here in r²SCAN+rVV10 and PBEsol, but not in the LDA, so a change that undoes this can raise its permittivity. The real crystal isn't polar even when cold, because of its ions' quantum motion, which is left out here."}], "members": [{"member": "n = 0", "note": "By formal charges, its ions' shifts give a polarisation in µC/cm² of 8.6 in r²SCAN+rVV10, 13.5 in PBEsol and 0 in the LDA. Its own record lists a doubt.", "r²SCAN+rVV10": 1.5, "PBEsol": 3.1, "LDA": 1.5}, {"member": "n = 1 in 8 formula units, Sr₇Ti₈H₂O₂₄", "note": "By formal charges, its ions' shifts give a polarisation in µC/cm² of 20.2 in r²SCAN+rVV10, 20.9 in PBEsol and 17.9 in the LDA. Its own record lists a doubt.", "r²SCAN+rVV10": 9.2, "PBEsol": 8.2, "LDA": 10.1}, {"member": "n = 1 in 4 formula units, Sr₃Ti₄H₂O₁₂", "note": "By formal charges, its ions' shifts give a polarisation in µC/cm² of 21.8 in r²SCAN+rVV10, 22.3 in PBEsol and 19.1 in the LDA. Its own record lists a doubt.", "r²SCAN+rVV10": 17.6, "PBEsol": 19.4, "LDA": 2.3}], "agreement": {"margin": 0.3, "all methods": {"on_each_member's_sign": {"agree": 3, "disagree": 0}, "on_each_pair's_order": {"agree": 2, "disagree": 1}}, "PBEsol against r²SCAN+rVV10": {"on_each_member's_sign": {"agree": 3, "disagree": 0}, "on_each_pair's_order": {"agree": 3, "disagree": 0}, "mean_difference": 0.8, "mean_absolute_difference_as_percent_of_the_mean_size": 15.5, "mean_absolute_difference_in_changes_between_members_as_percent_of_their_mean_size": 17.4}, "LDA against r²SCAN+rVV10": {"on_each_member's_sign": {"agree": 3, "disagree": 0}, "on_each_pair's_order": {"agree": 2, "disagree": 1}, "mean_difference": -4.8, "mean_absolute_difference_as_percent_of_the_mean_size": 57.2, "mean_absolute_difference_in_changes_between_members_as_percent_of_their_mean_size": 100.6}}}, {"quantity": "the permittivity between fields of ±1 MV/cm along the most polarisable axis", "methods_and_checks": [{"for": ["n = 0"], "about": "DFT in VASP at 0 K, in small ordered cells, from structures that the learned potential PET-MAD proposed. Each functional has its own relaxations. Of the checks against measurements that bear on such cells, r²SCAN+rVV10 passed none and missed 1, as the members' records say."}, {"for": ["n = 1 in 8 formula units, Sr₇Ti₈H₂O₂₄", "n = 1 in 4 formula units, Sr₃Ti₄H₂O₁₂"], "about": "DFT in VASP at 0 K, in small ordered cells, from structures that the learned potential PET-MAD proposed. Each functional has its own relaxations. Of the checks against measurements that bear on such cells, r²SCAN+rVV10 passed none and missed 1, as the members' records say. A doped cell is one arrangement in one shape of cell, either of which can decide the sign of a change."}], "members": [{"member": "n = 0", "note": "The field switches it in r²SCAN+rVV10 and PBEsol. Its own record lists a doubt.", "r²SCAN+rVV10": 239.0, "PBEsol": 267.0, "LDA": 195.0}, {"member": "n = 1 in 8 formula units, Sr₇Ti₈H₂O₂₄", "note": "Its own record lists a doubt.", "r²SCAN+rVV10": 103.0, "PBEsol": 110.0, "LDA": 90.9}, {"member": "n = 1 in 4 formula units, Sr₃Ti₄H₂O₁₂", "note": "The field switches it in r²SCAN+rVV10 and PBEsol. Its own record lists a doubt.", "r²SCAN+rVV10": 245.0, "PBEsol": 259.0, "LDA": 201.0}], "agreement": {"margin": 6.0, "all methods": {"on_each_member's_sign": {"agree": 3, "disagree": 0}, "on_each_pair's_order": {"agree": 2, "disagree": 0, "too_close_to_tell": 1}}, "PBEsol against r²SCAN+rVV10": {"on_each_member's_sign": {"agree": 3, "disagree": 0}, "on_each_pair's_order": {"agree": 2, "disagree": 0, "too_close_to_tell": 1}, "mean_difference": 16.3, "mean_absolute_difference_as_percent_of_the_mean_size": 8.3, "mean_absolute_difference_in_changes_between_members_as_percent_of_their_mean_size": 14.8}, "LDA against r²SCAN+rVV10": {"on_each_member's_sign": {"agree": 3, "disagree": 0}, "on_each_pair's_order": {"agree": 2, "disagree": 0, "too_close_to_tell": 1}, "mean_difference": -33.4, "mean_absolute_difference_as_percent_of_the_mean_size": 17.1, "mean_absolute_difference_in_changes_between_members_as_percent_of_their_mean_size": 22.5}}}, {"quantity": "the gap, in eV", "methods_and_checks": [{"for": ["n = 0"], "about": "DFT in VASP at 0 K, in small ordered cells, from structures that the learned potential PET-MAD proposed. Each functional has its own relaxations, but for the hybrids and any G₀W₀, which are on the r²SCAN+rVV10 structures. Of the checks against measurements that bear on such cells, HSE06 passed 1 and missed none, as the members' records say."}, {"for": ["n = 1 in 8 formula units, Sr₇Ti₈H₂O₂₄", "n = 1 in 4 formula units, Sr₃Ti₄H₂O₁₂"], "about": "DFT in VASP at 0 K, in small ordered cells, from structures that the learned potential PET-MAD proposed. Each functional has its own relaxations, but for the hybrids and any G₀W₀, which are on the r²SCAN+rVV10 structures. Of the checks against measurements that bear on such cells, HSE06 passed 1 and missed none, as the members' records say. A doped cell is one arrangement in one shape of cell, either of which can decide the sign of a change."}], "members": [{"member": "n = 0", "note": "Its own record lists a doubt.", "r²SCAN+rVV10": 2.38, "PBEsol": 2.12, "LDA": 1.98, "HSE06": 3.49, "dielectric-dependent hybrid": 3.42}, {"member": "n = 1 in 8 formula units, Sr₇Ti₈H₂O₂₄", "note": "Its own record lists a doubt.", "r²SCAN+rVV10": 2.44, "PBEsol": 2.05, "LDA": 2.03, "HSE06": 3.58, "dielectric-dependent hybrid": 3.63}, {"member": "n = 1 in 4 formula units, Sr₃Ti₄H₂O₁₂", "note": "Its own record lists a doubt.", "r²SCAN+rVV10": 2.52, "PBEsol": 2.17, "LDA": 2.05, "HSE06": 3.7, "dielectric-dependent hybrid": 3.84}], "agreement": {"margin": 0.02, "all methods": {"on_each_member's_sign": {"agree": 3, "disagree": 0}, "on_each_pair's_order": {"agree": 1, "disagree": 1, "too_close_to_tell": 1}}, "PBEsol against r²SCAN+rVV10": {"on_each_member's_sign": {"agree": 3, "disagree": 0}, "on_each_pair's_order": {"agree": 2, "disagree": 1}, "mean_difference": -0.333, "mean_absolute_difference_as_percent_of_the_mean_size": 13.6, "mean_absolute_difference_in_changes_between_members_as_percent_of_their_mean_size": 92.9}, "LDA against r²SCAN+rVV10": {"on_each_member's_sign": {"agree": 3, "disagree": 0}, "on_each_pair's_order": {"agree": 2, "disagree": 0, "too_close_to_tell": 1}, "mean_difference": -0.427, "mean_absolute_difference_as_percent_of_the_mean_size": 17.4, "mean_absolute_difference_in_changes_between_members_as_percent_of_their_mean_size": 50.0}, "HSE06 against r²SCAN+rVV10": {"on_each_member's_sign": {"agree": 3, "disagree": 0}, "on_each_pair's_order": {"agree": 3, "disagree": 0}, "mean_difference": 1.14, "mean_absolute_difference_as_percent_of_the_mean_size": 46.7, "mean_absolute_difference_in_changes_between_members_as_percent_of_their_mean_size": 50.0}, "dielectric-dependent hybrid against r²SCAN+rVV10": {"on_each_member's_sign": {"agree": 3, "disagree": 0}, "on_each_pair's_order": {"agree": 3, "disagree": 0}, "mean_difference": 1.18, "mean_absolute_difference_as_percent_of_the_mean_size": 48.4, "mean_absolute_difference_in_changes_between_members_as_percent_of_their_mean_size": 200.0}}}]}